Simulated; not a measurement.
{"formula": "Rb2Co3S4", "space_group": "Ibam", "property": "surface energy and band edges", "of": {"face": "(1 1 0)", "termination": "half a plane of Co, with 2 S at 0.46 Å and Rb at 0.72 Å beneath it as cut"}, "method": {"name": "r²SCAN on a slab, with HSE06 for the band edges that are marked so", "program": "dft", "known_error": "Magnets with a gap are untested, and on ten faces of other crystals ionisation energies were on average 0.8 eV too low in r²SCAN and 0.4 eV off in HSE06, and up to 1.7 and 1.1 too low."}, "notes": ["The slab was started in the crystal's magnetic order, and no other was tried at the face.", "The band edges are the crystal's own, and leave out the face's states in the gap.", "The moments are sizes, for each element's outermost atoms, however deep those lie. Each is within a sphere whose radius is about 0.4 of its atom's shortest bond, so a change in that bond at the face changes the value by that alone.", "The cut leaves half of one plane on each side, and a face that ends in a whole plane can have very different values.", "The slab's atoms weren't shaken in DFT, so any distortion that orders the orbitals at the face may have been missed. In our tests with a U on six faces whose ions have a choice of orbitals, shaking lowered two surface energies, by 12 and 23%.", "The slab is bare and stoichiometric. A learned potential (PET-OMat) chose its cut and starting positions, from which r²SCAN relaxed it, with its middle held. A reconstruction may have been missed.", "The remaining notes are on the crystal's structure and ground state.", "r²SCAN's large moments can open a gap in a chalcogenide or pnictide of Fe, Co or Ni that is really a metal, as FeSe is, though a real gap may also be over twice as wide.", "r²SCAN can choose the wrong magnetic order, or give one to a crystal that really has none."], "caution": "Some of these results are doubtful; see the notes after them.", "structure": {"cell": {"a": 5.568, "b": 11.051, "c": 13.331}, "sites": [["Rb", "8j", 0.2339, 0.3786, 0], ["Co", "4a", 0, 0, 0.25], ["Co", "8g", 0, 0.2656, 0.25], ["S", "16k", 0.2242, 0.1314, 0.1557]], "relaxed_in": "r²SCAN", "starting_structure": "a calculated one from the Materials Project", "slab": {"atoms": 108, "thickness_A": 29.7, "surface_cell": {"a": 9.11, "b": 9.11, "gamma": 94.1}}}, "values": {"surface_energy_J_per_m2": 0.65, "ionisation_energy_eV": 4.49, "electron_affinity_eV": 3.53, "ionisation_energy_hse06_eV": 5.88, "electron_affinity_hse06_eV": 3.23, "gap_at_face_eV": 0.52, "filled_surface_states_above_valence_top_eV": 0.26, "empty_surface_states_below_conduction_bottom_eV": 0.18, "tensile_surface_stress_averaged_over_directions_N_per_m": 0.1, "outer_atoms_move_out_from_slab_middle_A": {"Co": -2.46}, "moment_within_spheres_of_topmost_atoms_μB": {"Co": 2.26}, "their_moment_within_spheres_in_the_crystal_μB": {"Co": 2.17}}, "ground_state": {"method": "r²SCAN", "program": "dft", "energy_above_hull_meV_per_atom": 0, "magnetic_order": "antiferromagnetic"}, "notes_on_the_results": {"notes": ["Relaxing forms new Co–S bonds of 2.33 Å in place of severed ones.", "It moves Co atoms by up to 2.8 Å, so the values are of a face that has rearranged, and may no longer end as it was cut.", "HSE06 changes the step in potential across the face by 0.5 eV, far more than usual, so its band edges are less sure.", "The cut breaks 14.5 Rb–S (3.42 to 3.45 Å) and 9.7 Co–S (2.27 to 2.31 Å) bonds per nm², besides 2.4 Co–Co (2.78 Å) contacts, for the two new faces together.", "Another cut of this face gives 0.48 J/m².", "The remaining notes are on the crystal's structure and ground state.", "A non-collinear magnetic order, of which none was calculated, is likely to be lower.", "In its magnetic order, a distortion strains the crystal by up to 0.4% and shifts atoms by up to 0.03 Å, which is averaged out in the structure that is given."]}, "run_times": {"this_property": ["The learned potential PET-OMat, first guess at the structure, which DFT may not use (36 atoms): 11 s on 4 vCPUs (AMD EPYC).", "The learned potential PET-OMat, screening and relaxations of candidate slabs, 4 runs: from 63 s (at most 96 atoms, 1 face) to 4.4 min (at most 193 atoms, 7 faces) on 16 vCPUs, summing to 9.8 min.", "r²SCAN relaxation in a fixed cell, 10 runs (spin-polarised, cell with vacuum): from 1.8 min (72 atoms, 9 k-points, 5 steps) to 7.7 min (144 atoms, 6 k-points, 2 steps) on 16 vCPUs, summing to 47 min.", "r²SCAN single point, 18 runs (spin-polarised): from 27 s (36 atoms, 4×4×4 k-mesh) to 8.1 min (108 atoms, 16 k-points, cell with vacuum) on 16 vCPUs, summing to 65 min.", "r²SCAN single point with band energies, 7 runs (spin-polarised): from 17 s (36 atoms, 12 k-points, bands at 1 k-point) to 14 min (108 atoms, 16 k-points, bands at 14 k-points, cell with vacuum) on 16 vCPUs (AMD EPYC), summing to 51 min.", "HSE06 single point with band energies (36 atoms, 12 k-points, bands at 5 k-points, spin-polarised): 3.3 min on 32 vCPUs (Intel Xeon).", "HSE06 single point (108 atoms, 2 k-points, spin-polarised, cell with vacuum): 15 min on 32 vCPUs (Intel Xeon).", "HSE06 single point, 4 runs (72 atoms, 4 k-points, spin-polarised, cell with vacuum): 6.7 to 12 min each on 16 vCPUs (AMD EPYC), summing to 38 min.", "Together these used 66 vCPU-hours.", "These runs were for 5 cuts of its faces together."]}}